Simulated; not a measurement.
{"formula": "CaNb2O4", "space_group": "Pbcm", "property": "orbital make-up of the electronic states", "method": {"name": "r²SCAN, with Löwdin's projections of the states", "program": "our DFT code", "known_error": "In our tests on 61 crystals, our DFT code and VASP agreed within 0.05 eV on a centre and 1 point on a share nine times in ten, but another choice of orbitals often changes a share by 10 to 60% of itself, and typically moves a centre by 0.1 eV, or by 0.3 for an early metal's d and 0.7 for a metal's p."}, "notes": ["Our DFT code projects the states on free atoms' orbitals, made orthogonal by Löwdin's method, and our own script averages over energy, so counts and shares are approximate.", "A shell's centre is the mean energy of the middle 80% of its filled states, over all its element's atoms, and its marks are the means around their 10% and 90% points. Its count includes its share of the bonds, so a formally empty shell has one too.", "What a shell has below the lowest energy that is counted, as in the 2s bands of N, O and F, is left out, so its count can be short.", "Energies are from the valence-band top, and states are counted down to −12 eV. A shell may have gaps between its marks, so its centre is a mean and needn't be a level. Weight in a distant band can pull a mark far out, and the centre too.", "The shares of the highest filled and the lowest empty state are means over any states that are degenerate with them. Those within 0.3 eV can differ, since a flatter band nearby can outweigh that state.", "The rest of the states lies in shells that aren't named, such as most elements' outer s, or in no orbital, as between the atoms. Most metals' empty p shells aren't projected on, so their neighbours' counts and shares take in part of that weight.", "The empty d shell of Ca is projected on for the shares, and not for the counts.", "The d shell of Ca is wide enough to take in part of the neighbours' states, so its weight in the filled states can be too high.", "The remaining notes are on the crystal's structure and ground state.", "The gap in r²SCAN is typically 20 to 30% too narrow, by our tests."], "values": {"filled_shells": {"Nb 4d": {"electrons_per_atom": 3.3, "centre_eV": -3.82, "lower_mark_eV": -7.4, "upper_mark_eV": -0.9}, "O 2p": {"electrons_per_atom": 5.0, "centre_eV": -5.64, "lower_mark_eV": -7.3, "upper_mark_eV": -4.2}}, "shares_within_0.3_eV_of_the_valence_band_top_percent": {"Nb 4d": 63, "O 2p": 31, "Ca 3d": 1, "the rest": 5}, "shares_within_0.3_eV_of_the_conduction_band_bottom_percent": {"Nb 4d": 55, "O 2p": 18, "Ca 3d": 11, "the rest": 15}, "shares_of_the_highest_filled_state_percent": {"Nb 4d": 61, "O 2p": 34, "the rest": 4}, "shares_of_the_lowest_empty_state_percent": {"Nb 4d": 52, "O 2p": 15, "Ca 3d": 14, "the rest": 19}}, "structure": {"cell": {"a": 5.058, "b": 11.896, "c": 5.844}, "sites": [["Ca", "4d", 0.1914, 0.0038, 0.25], ["Nb", "4c", 0.3441, 0.25, 0], ["Nb", "4d", 0.1596, 0.7463, 0.25], ["O", "4d", 0.4859, 0.8565, 0.25], ["O", "4d", 0.494, 0.6401, 0.25], ["O", "8e", 0.0075, 0.1378, 0.5043]], "relaxed_in": "r²SCAN", "starting_structure": "a measured one from the Crystallography Open Database"}, "ground_state": {"method": "r²SCAN", "program": "our DFT code", "energy_above_hull_meV_per_atom": 0, "magnetic_order": "none"}, "run_times": {"this_property": ["Our DFT code, r²SCAN single point with density of states, 2 runs (28 atoms, 75 k-points, 550-point k-mesh for the density of states): 51 to 75 s each on 16 vCPUs.", "Of these, the runs added for the analysis of the shells used 14 vCPU-minutes.", "Of these, the runs added for the analysis of the band edges used 20 vCPU-minutes."]}}